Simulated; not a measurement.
{"formula": "HgGaAlS4", "space_group": "I-4", "property": "relaxed structure and formation energy", "method": {"name": "r²SCAN", "program": "dft", "known_error": "On compounds other than oxides and halides in our tests, it missed measured formation enthalpies by 0.06 eV per atom and volumes by 1.6% on average. Its competing phases and elements may have used any of our builds. Put on one zero, their energies agreed within 0.13 meV per atom in nine of ten, but about one magnetic run in fifty ended in another state."}, "notes": ["A learned potential took the relaxation's first steps, and DFT finished it. No distortion of lower symmetry was looked for, except any that an order of spins or orbitals brings, so the crystal may be unstable against one.", "The values with spin–orbit coupling rest on a further run, with no atom moved. All the others leave it out.", "The hull is built from a list of measured and predicted phases of these elements, in the same method. Most of those were relaxed by a learned potential and then loosely by DFT, which in a few left the potential's cell as it was.", "Our list of phases has no other structure of this formula, so none was compared.", "The gap in r²SCAN is typically 20 to 30% too narrow, by our tests."], "values": {"formation_energy_eV_per_atom": -0.832, "energy_above_hull_meV_per_atom": 1, "cohesive_energy_eV_per_atom": 3.5, "band_gap_eV": 2.24, "gap_is_direct": true, "least_direct_gap_eV": 2.24, "density_g_per_cm3": 4.43, "volume_Å3_per_atom": 22.8, "magnetic_order": "none", "formation_energy_with_spin_orbit_eV_per_atom": -0.836, "band_gap_with_spin_orbit_eV": 2.22, "least_direct_gap_with_spin_orbit_eV": 2.22, "dimensions_of_bonding": 3, "is_polar": false, "nearest_neighbours_Å": {"Al–S": 2.26, "Ga–S": 2.29, "Hg–S": 2.56}, "neighbours": {"Hg": "4 S at 2.56 Å [HgS₄ tetrahedron, angles 107 to 114°]", "Ga": "4 S at 2.29 Å [GaS₄ tetrahedron, angles 104 to 112°]", "Al": "4 S at 2.26 Å [AlS₄ tetrahedron, angles 105 to 119°]", "S": "1 Al at 2.26 Å, 1 Ga at 2.29 Å (Al–S–Ga 113°) and 1 Hg at 2.56 Å"}, "shortest_distances_of_other_pairs_Å": {"Hg–Al": 3.79, "Ga–Al": 3.79, "Hg–Ga": 3.95}, "lowest_mixture_of_other_formulas": [{"formula": "HgAl2S4", "space_group": "I-4", "share_of_atoms": 0.5, "formation_energy_eV_per_atom": -0.988, "structure_is_from": "the Materials Project"}, {"formula": "HgGa2S4", "space_group": "I-4", "share_of_atoms": 0.5, "formation_energy_eV_per_atom": -0.677, "structure_is_from": "the Materials Project"}], "energy_above_that_mixture_meV_per_atom": 1}, "structure": {"cell": {"a": 5.591, "c": 10.209}, "sites": [["Hg", "2a", 0, 0, 0], ["Ga", "2b", 0, 0, 0.5], ["Al", "2c", 0, 0.5, 0.25], ["S", "8g", 0.2237, 0.2333, 0.3629]], "relaxed_in": "r²SCAN", "before_relaxation": {"source": "a calculated one from the Open Quantum Materials Database", "space_group": "I-4", "cell": {"a": 5.629, "c": 10.274}, "sites": [["Hg", "2a", 0, 0, 0], ["Ga", "2b", 0, 0, 0.5], ["Al", "2c", 0, 0.5, 0.25], ["S", "8g", 0.2244, 0.2331, 0.3621]]}}, "notes_on_the_results": {"notes": ["Through its 4 S, Hg shares corners with 4 Ga and 4 Al. Through its 4 S, Ga shares corners with 4 Hg and 4 Al. Through its 4 S, Al shares corners with 4 Hg and 4 Ga.", "The formation energy is relative to solid Hg, α-Ga, fcc Al and orthorhombic S₈.", "The relaxed crystal is itself among the listed phases, one from OQMD.", "No moments survive from a start with parallel spins.", "The band gap is direct, at Γ."]}, "run_times": {"relaxation_and_ground_state": ["The learned potential PET-MAD, first guess at the structure, which DFT may not use (7 atoms): 13 s on 4 vCPUs (AMD EPYC).", "r²SCAN single point, 3 runs (7 atoms): from 9 s (36 k-points) to 16 s (245 k-points) on 4 vCPUs (Intel Xeon), summing to 40 s.", "r²SCAN relaxation (7 atoms, 4×4×4 k-mesh, 4 steps): 16 s on 4 vCPUs (Intel Xeon).", "r²SCAN single point with band energies, 2 runs (7 atoms, 4×4×4 k-mesh): 8 s (bands at 3 k-points) and 22 s (bands at 80 k-points) on 4 vCPUs (Intel Xeon).", "r²SCAN+SOC single point with band energies (7 atoms, 36 k-points, bands at 8 k-points): 18 s on 4 vCPUs (Intel Xeon).", "Together these used 7.8 vCPU-minutes."]}}